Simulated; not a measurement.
{"formula": "TeSe2", "space_group": "P1", "property": "orbital make-up of the electronic states", "method": {"name": "r²SCAN+rVV10, with Löwdin's projections of the states", "program": "our DFT code", "known_error": "In our tests on 61 crystals, our DFT code and VASP agreed within 0.05 eV on a centre and 1 point on a share nine times in ten, but another choice of orbitals often changes a share by 10 to 60% of itself, and typically moves a centre by 0.1 eV, or by 0.3 for an early metal's d and 0.7 for a metal's p."}, "notes": ["Our DFT code projects the states on free atoms' orbitals, made orthogonal by Löwdin's method, and our own script averages over energy, so counts and shares are approximate.", "A shell's centre is the mean energy of the middle 80% of its filled states, over all its element's atoms, and its marks are the means around their 10% and 90% points. Its count includes its share of the bonds, so a formally empty shell has one too.", "Energies are from the valence-band top, and states are counted down to −17 eV. A shell may have gaps between its marks, so its centre is a mean and needn't be a level. Weight in a distant band can pull a mark far out, and the centre too.", "The shares of the highest filled and the lowest empty state are means over any states that are degenerate with them. Those within 0.3 eV can differ, since a flatter band nearby can outweigh that state.", "The rest of the states lies in shells that aren't named, such as most elements' outer s, or in no orbital, as between the atoms.", "These states are calculated without spin–orbit coupling, which would split Se 4p and Te 5p.", "The remaining notes are on the crystal's structure and ground state.", "Without spin–orbit coupling, a narrow gap in r²SCAN+rVV10 of a compound of Sb, Te, Hg or Tl can be too wide as well as too narrow."], "caution": "The crystal's structure or ground state is in some doubt; see the notes after the results.", "structure": {"cell": {"a": 4.127, "b": 5.025, "c": 8.84, "alpha": 91.58, "beta": 91.3, "gamma": 90.01}, "sites": [["Te", "1a", 0, 0, 0], ["Te", "1a", 0.487, 0.6431, 0.12], ["Se", "1a", 0.4693, 0.1086, 0.4154], ["Se", "1a", 0.4838, 0.7891, 0.6095], ["Se", "1a", 0.4673, 0.3348, 0.8845], ["Se", "1a", 0.8313, 0.4504, 0.5115]], "relaxed_in": "r²SCAN+rVV10", "starting_structure": "a calculated one from the Alexandria database"}, "values": {"filled_shells": {"Te 5s": {"electrons_per_atom": 1.9, "centre_eV": -10.8, "lower_mark_eV": -13.6, "upper_mark_eV": -5.5}, "Te 5p": {"electrons_per_atom": 3.9, "centre_eV": -2.71, "lower_mark_eV": -6.6, "upper_mark_eV": -0.5}, "Se 4p": {"electrons_per_atom": 4.1, "centre_eV": -3.14, "lower_mark_eV": -7.0, "upper_mark_eV": -0.8}}, "shares_within_0.3_eV_of_the_valence_band_top_percent": {"Se 4p": 47, "Te 5p": 45, "Te 5s": 5, "the rest": 3}, "shares_within_0.3_eV_of_the_conduction_band_bottom_percent": {"Se 4p": 71, "Te 5p": 17, "Te 5s": 1, "the rest": 12}, "shares_of_the_highest_filled_state_percent": {"Te 5p": 46, "Se 4p": 45, "Te 5s": 6, "the rest": 3}, "shares_of_the_lowest_empty_state_percent": {"Se 4p": 77, "Te 5p": 10, "the rest": 13}}, "ground_state": {"method": "r²SCAN+rVV10", "program": "our DFT code", "energy_above_hull_meV_per_atom": 36, "magnetic_order": "none"}, "notes_on_the_results": {"notes": ["The remaining notes are on the crystal's structure and ground state.", "The crystal's relaxation moved far from the starting structure.", "The crystal lies 36 meV per atom above another structure of this formula, one from the Materials Project in space group C2, whose strongest bonds, judged by their lengths, form chains."]}, "run_times": {"this_property": ["Our DFT code, r²SCAN+rVV10 single point with density of states (6 atoms, 90 k-points, 1,078-point k-mesh for the density of states): 59 s on 16 vCPUs (AMD EPYC)."]}}